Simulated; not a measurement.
{"formula": "BeTe", "space_group": "F-43m", "property": "the elastic constants, and the bulk, shear and Young's moduli", "method": {"name": "small strains, starting from the crystal as relaxed in revPBE", "program": "our DFT code", "run_in": "revPBE", "as_run": ["Our DFT code strained the relaxed crystal, in revPBE."], "in_general": "The cell is strained slightly along each independent direction, its atoms are relaxed, and the elastic constants are read from the stresses, in the ground state's own method and magnetic order. The moduli are Hill's means for a dense polycrystal at 0 K. They say how a perfect crystal gives at first, and nothing of when it yields or breaks. Our DFT code, VASP or ABINIT gives the forces and stresses, and our own scripts fit the constants to them. Outside our DFT code they also relax the atoms, and they correct VASP's stress for its cutoff."}, "notes": ["Our DFT code strained the relaxed crystal, in revPBE."], "structure": {"cell": {"a": 5.707}, "sites": [["Be", "4a", 0, 0, 0], ["Te", "4c", 0.25, 0.25, 0.25]], "relaxed_in": "revPBE", "starting_structure": "a calculated one from the Materials Project"}, "values": {"bulk_modulus_in_GPa": 53, "shear_modulus_in_GPa": 39, "Young's_modulus_in_GPa": 95}, "notes_on_the_results": {"notes": ["Elastic constants in GPa (atoms relaxed under strains of about 1%): C₁₁ = 92.6, C₁₂ = 33.6, C₄₄ = 47.8.", "A polycrystal, by Hill's mean: bulk modulus 53.2 GPa, shear modulus 39.4 GPa, Young's modulus 94.7 GPa, Poisson's ratio 0.20."]}, "run_times": {"this_calculation": ["Our DFT code, revPBE relaxation in a fixed cell for the elastic constants, 2 runs (2 atoms, 7×7×7 k-mesh, 3 steps): 5 s each on 4 vCPUs (Intel Xeon)."]}}